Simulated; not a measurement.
{"formula": "C23H22BrN3O3", "space_group": "P1", "property": "refractive index and optical absorption", "method": {"name": "r²SCAN+rVV10 by independent particles, moved to HSE06's gap, without excitons, local fields, phonons or spin–orbit coupling", "program": "dft", "known_error": "In our tests on three crystals of molecules or rare-gas atoms the refractive index was 6 to 9% too high, partly because their relaxed cells are denser than the measured ones."}, "notes": ["Local fields, which are strong in a molecule or a molecular ion, would lower the index most along its bonds, and can halve the birefringence, though they hardly changed a carbonate's.", "The onsets rest on HSE06's gap, which is too narrow in such crystals, and leave out excitons, which lower a real edge and so take back much of that error, or reverse it. In our two tests, that gap lay 0.3 and 0.4 eV above the measured edge of absorption.", "Coordinates of k are in the reciprocal axes of the conventional cell.", "The remaining notes are on the crystal's structure and ground state.", "In a crystal of molecules, the gap in r²SCAN+rVV10 was typically 35 to 45% narrower than by G₀W₀ in our tests."], "caution": "Some of these results are doubtful; see the notes after them.", "values": {"refractive_index_at_long_wavelengths": 1.73, "electronic_permittivity": 3.0, "refractive_index_at_589_nm": 1.77, "refractive_index_at_589_nm_by_polarisation": {"nearly perpendicular to the ac plane": 1.67, "at 25° from a": 1.76, "at 27° from c": 1.86}, "birefringence_at_long_wavelengths": 0.174, "birefringence_at_589_nm": 0.194, "abbe_number": 30, "onset_of_direct_absorption_at_1_per_μm_eV": 4.44, "onset_above_band_gap_eV": 0.06, "onset_of_direct_absorption_at_10_per_μm_eV": 5.4, "direct_absorption_at_589_nm_per_μm": 0, "efficiency_of_an_ideal_solar_cell_0.5_μm_thick_by_direct_absorption_percent": 0.0}, "structure": {"cell": {"a": 5.558, "b": 7.831, "c": 11.921, "alpha": 80.82, "beta": 88.17, "gamma": 74.05}, "sites": [["C", "1a", 0, 0, 0], ["C", "1a", -0.0006, 0.8135, 0.9855], ["C", "1a", 0.0281, 0.2303, 0.7544], ["C", "1a", 0.0769, 0.2363, 0.6393], ["C", "1a", 0.0619, 0.9356, 0.3242], ["C", "1a", 0.0795, 0.3196, 0.1263], ["C", "1a", 0.1279, 0.9477, 0.2097], ["C", "1a", 0.1514, 0.5911, 0.8563], ["C", "1a", 0.2417, 0.4437, 0.2654], ["C", "1a", 0.2344, 0.8429, 0.4099], ["C", "1a", 0.3338, 0.5696, 0.7758], ["C", "1a", 0.3738, 0.8638, 0.1829], ["C", "1a", 0.4217, 0.288, 0.3378], ["C", "1a", 0.4479, 0.71, 0.7796], ["C", "1a", 0.4766, 0.7602, 0.3797], ["C", "1a", 0.549, 0.7692, 0.2671], ["C", "1a", 0.7016, 0.0894, 0.7343], ["C", "1a", 0.7527, 0.0928, 0.619], ["C", "1a", 0.7912, 0.1438, 0.9281], ["C", "1a", 0.8385, 0.1584, 0.8026], ["C", "1a", 0.8605, 0.2538, 0.097], ["C", "1a", 0.9388, 0.1679, 0.5712], ["C", "1a", 0.9336, 0.0434, 0.1191], ["H", "1a", 0.0184, 0.5168, 0.8868], ["H", "1a", 0.139, 0.2784, 0.8088], ["H", "1a", 0.1506, 0.5494, 0.3144], ["H", "1a", 0.1773, 0.0258, 0.9723], ["H", "1a", 0.2238, 0.2936, 0.6023], ["H", "1a", 0.1797, 0.8328, 0.4982], ["H", "1a", 0.3306, 0.2398, 0.4139], ["H", "1a", 0.3331, 0.501, 0.1925], ["H", "1a", 0.3833, 0.4675, 0.7218], ["H", "1a", 0.4348, 0.8669, 0.0955], ["H", "1a", 0.4904, 0.1765, 0.2901], ["H", "1a", 0.5805, 0.3302, 0.3637], ["H", "1a", 0.5537, 0.0338, 0.772], ["H", "1a", 0.6026, 0.7382, 0.73], ["H", "1a", 0.614, 0.1078, 0.9456], ["H", "1a", 0.6449, 0.0385, 0.5666], ["H", "1a", 0.7364, 0.7014, 0.2435], ["H", "1a", 0.7034, 0.3072, 0.1502], ["H", "1a", 0.624, 0.3952, 0.9655], ["H", "1a", 0.7605, 0.0069, 0.143], ["H", "1a", 0.8709, 0.9973, 0.3473], ["H", "1a", 0.9748, 0.1754, 0.4809], ["O", "1a", 0.0392, 0.386, 0.2242], ["O", "1a", 0.2697, 0.3068, 0.0718], ["O", "1a", 0.8636, 0.7304, 0.0358], ["N", "1a", 0.1614, 0.7386, 0.9024], ["N", "1a", 0.3439, 0.8128, 0.8552], ["N", "1a", 0.7949, 0.3049, 0.9758], ["Br", "1a", 0.7107, 0.6216, 0.4948]], "relaxed_in": "r²SCAN+rVV10", "starting_structure": "a measured one from the Crystallography Open Database"}, "ground_state": {"method": "r²SCAN+rVV10", "program": "dft", "energy_above_hull_meV_per_atom": 233, "magnetic_order": "none"}, "notes_on_the_results": {"notes": ["Every transition is moved up by 1.08 eV, which makes the least direct gap 4.40 eV, as in HSE06. The band gap in HSE06 is 4.38 eV, and without phonons nothing is absorbed between the two.", "The transition across r²SCAN+rVV10's least direct gap, at the zone-boundary point k = (0.5, 0, 0), is weak: its Kane energy 2|p|²/m is 0.02 eV, as a mean over polarisations. The first transition at that point whose mean Kane energy is 1 eV or more lies 1.26 eV higher.", "Some polarisation reaches 1 per μm at 4.40 eV, but from 4.51 to 4.72 eV none does, and only at 5.05 eV do they all. The first polarisation lies at 46° from b and the last at 30° from b, 72° apart. In between, the strongest absorption falls back to 0.00 per μm, at 4.62 eV.", "Up to 11 eV, the mean ε₂, smoothed by 0.1 eV, has peaks of 4.2 at 5.8 eV, 4.0 at 6.2 eV, 1.7 at 7.9 eV and 1.5 at 9.3 eV.", "A weaker band lies below the main absorption, and the onset at 1 per μm may be either's.", "The remaining notes are on the crystal's structure and ground state.", "Its volume ends 6% smaller than in the measured structure from which it began. The calculation leaves out thermal and zero-point expansion."]}, "run_times": {"this_property": ["HSE06 single point with band energies (52 atoms, 16 k-points, bands at 4 k-points): 24 s on 16 vCPUs (AMD EPYC).", "r²SCAN+rVV10 single point with independent-particle optics (52 atoms, 40 k-points, 20-point k-mesh for the optics, 199 bands, k·p interpolation between the k-points): 45 s on 16 vCPUs (AMD EPYC).", "r²SCAN+rVV10 single point with independent-particle optics (52 atoms, 40 k-points, 1 k-point for the optics, 72 empty bands): 54 s on 16 vCPUs (Intel Xeon).", "Together these used 33 vCPU-minutes."]}}